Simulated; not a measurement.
{"formula": "CaSi2B2O8", "space_group": "Pnma", "property": "band gap", "method": {"name": "HSE06, without phonons or spin–orbit coupling, but for the values that name the coupling", "program": "dft"}, "structure": {"cell": {"a": 8.038, "b": 7.734, "c": 8.773}, "sites": [["Ca", "4c", 0.1146, 0.25, 0.0769], ["Si", "8d", 0.0531, 0.0556, 0.6925], ["B", "8d", 0.2418, 0.0794, 0.4195], ["O", "4c", 0.3168, 0.25, 0.4288], ["O", "4c", 0.4859, 0.25, 0.8366], ["O", "8d", 0.1009, 0.0786, 0.3142], ["O", "8d", 0.126, 0.0423, 0.865], ["O", "8d", 0.1935, 0.0035, 0.5681]], "relaxed_in": "r²SCAN", "starting_structure": "a measured one from the Crystallography Open Database"}, "values": {"band_gap_eV": 7.68, "gap_type": "direct", "valence_top_at": "Γ", "conduction_bottom_at": "Γ", "least_direct_gap_eV": 7.68, "band_gap_with_spin_orbit_eV": 7.68}, "ground_state": {"method": "r²SCAN", "program": "dft", "energy_above_hull_meV_per_atom": 0, "band_gap_eV": 6.48, "magnetic_order": "none"}, "notes_on_the_results": {"notes": ["Spin–orbit coupling doesn't change the gap in r²SCAN on this structure, and so is taken not to change HSE06's."], "on_the_method": {"known_error": "In our tests on 19 crystals other than halides to which it gave over 6 eV, HSE06 missed the measured gap, mostly an edge of absorption, by 0.65 eV on average, and was usually too narrow."}}, "run_times": {"this_property": ["HSE06 single point (52 atoms, 3×3×3 k-mesh): 30 s on 16 vCPUs (AMD EPYC).", "r²SCAN+SOC single point with band energies (52 atoms, 3×3×3 k-mesh, with a search for the band edges over many further k-points): 35 s on 16 vCPUs (AMD EPYC).", "Together these used 17 vCPU-minutes.", "Of these, the runs added for a study of the band edges with spin–orbit coupling (methods run: r²SCAN+SOC) used 9.3 vCPU-minutes.", "A calculation may also rest on runs that weren't added for it."]}}